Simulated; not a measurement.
{"formula": "Ba2BiPaO6", "space_group": "Fm-3m", "property": "effective masses", "method": {"name": "r²SCAN without spin–orbit coupling or phonons, as the bare bands' conductivity masses, averaged over each edge's carriers at 300 K", "program": "The DFT code and BoltzTraP2 26.3.1"}, "notes": ["The distance to the next band is the least at one k-point, among the states within 0.1 eV of the edge.", "A density-of-states mass gives the effective density of states at 300 K, and can lie under the conductivity mass where a band isn't parabolic.", "Values are capped at 50 mₑ. A heavier mass is only rough, and the interpolation's noise can make it far too light.", "In reality an actinide's 5f bands are much changed by spin–orbit coupling and by correlation, which are left out, so the figures for any edge that is made of them are only a rough guide.", "The remaining notes are on the crystal's structure and ground state.", "Few compounds of Pa have been made, so a missing competing phase is likelier than usual.", "Where empty 5f levels set the gap, that in r²SCAN can be far narrower than a hybrid functional's, and we haven't tested it against measurement.", "With spin–orbit coupling a gap in r²SCAN is usually too narrow, so it needn't be nearer the real one than the gap without."], "caution": "Some of these results are doubtful; see the notes after them.", "values": {"electron_mass_mₑ": "over 50", "electron_density_of_states_mass_mₑ": 42, "effective_density_of_conduction_states_at_300_K_per_cm3": 6.8e+21, "conduction_bottom_at": "L", "distance_to_the_next_conduction_band_eV": 0.37, "hole_mass_mₑ": 0.84, "hole_density_of_states_mass_mₑ": 2.0, "effective_density_of_valence_states_at_300_K_per_cm3": 7.2e+19, "valence_top_at": "L", "distance_to_the_next_valence_band_eV": 1.61}, "structure": {"cell": {"a": 8.945}, "sites": [["Ba", "8c", 0.25, 0.25, 0.25], ["Bi", "4a", 0, 0, 0], ["Pa", "4b", 0.5, 0.5, 0.5], ["O", "24e", 0.2586, 0, 0]], "relaxed_in": "r²SCAN", "starting_structure": "a calculated one from the Alexandria database"}, "ground_state": {"method": "r²SCAN", "program": "dft", "energy_above_hull_meV_per_atom": 64, "magnetic_order": "none"}, "notes_on_the_results": {"notes": ["Electrons, whose edge lies at L: 180 mₑ in all directions. Their density-of-states mass, with all bands and valleys, is 41.8 mₑ. At the edge's own wavevector, the next band lies 0.76 eV higher. Among the states within 0.1 eV of the edge, that vertical distance falls to about 0.37 eV.", "HSE06 puts the conduction bottom at Γ, so the electrons' masses may differ from these.", "With spin–orbit coupling the conduction bottom is at X, so the electrons' masses may differ from these."], "on_the_method": {"known_error": "We have no test on bands as narrow as its electrons', whose masses depend strongly on the functional, and whose real carriers often hop as small polarons."}}, "run_times": {"this_property": ["r²SCAN single point with band energies, 3 runs (10 atoms, 4×4×4 k-mesh): from 12 s (bands at 20 k-points) to 17 s (bands at 95 k-points) on 4 vCPUs (Intel Xeon), summing to 44 s.", "r²SCAN single point with band energies, 2 runs (10 atoms, 4×4×4 k-mesh, bands at 320 k-points): 12 to 13 s each on 16 vCPUs (Intel Xeon).", "BoltzTraP2, band interpolation and Boltzmann transport (10 atoms, 4 bands, 195 irreducible k-points): 4 s on 4 vCPUs (Intel Xeon).", "Together these used 9.9 vCPU-minutes."]}}